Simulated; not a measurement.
{"formula": "Au2SnTe", "space_group": "P2_1/m", "property": "Mössbauer parameters", "of": {"nucleus": "119Sn"}, "method": {"name": "r²SCAN+rVV10", "program": "dft", "known_error": "In our tests its isomer shifts missed 27 measured ones by 0.12 mm/s on average, and its splittings were typically a quarter off, and too large for tin(II)."}, "notes": ["The parameters are for atoms at rest. Velocities are for the γ ray of 23.87 keV. The splitting has the sign of eQVzz, for the excited level's tabulated quadrupole moment Q of −132 mb (Stone, IAEA, INDC(NDS)-0833, 2021).", "The isomer shift is against CaSnO₃ or SnO₂, from the density at the nucleus by a straight line that is fitted to the measured shifts of 27 sites. How well it ranks similar crystals hasn't been tested.", "Spin–orbit coupling is left out, which can move the gradients at and beside Au, Sn and Te. In our tests it moved some heavy elements' by next to nothing, and Bi's in Bi₂Se₃ by over half."], "structure": {"cell": {"a": 4.668, "b": 7.002, "c": 6.074, "beta": 106.69}, "sites": [["Au", "4f", 0.2347, 0.0525, 0.2286], ["Sn", "2e", 0.5183, 0.25, 0.9494], ["Te", "2e", 0.9698, 0.25, 0.563]], "relaxed_in": "r²SCAN+rVV10", "starting_structure": "a calculated one from the Alexandria database"}, "values": {"sites": {"Sn": {"isomer_shift_mm_per_s": 2.36, "quadrupole_splitting_mm_per_s": -1.41, "Vzz_1e21_V_per_m2": 16.2, "asymmetry": 0.57, "Vzz_axis": "towards a neighbouring Te"}}}, "ground_state": {"method": "r²SCAN+rVV10", "program": "dft", "energy_above_hull_meV_per_atom": 105, "magnetic_order": "none"}, "notes_on_the_results": {"notes": ["By Löwdin's projections, Sn's valence shell holds 1.67 s and 2.58 p electrons, of which the p orbital along the axis of Vzz holds 0.71 electrons, and the two across it 0.94 each on average. These counts move charge from anions to cations, so they compare only between sites with like neighbours, and to about 0.03 electron. In our tests such counts followed large changes of a gradient, but not always those of about 10%. In a few test crystals an s electron was worth about +3.6 mm/s of shift, and a p electron −0.4."]}, "run_times": {"this_property": ["r²SCAN+rVV10 single point with electric field gradients, 2 runs (8 atoms): 22 s (960 k-points) and 56 s (2,016 k-points) on 16 vCPUs.", "r²SCAN+rVV10 single point (8 atoms, 480 k-points): 20 s on 16 vCPUs (Intel Xeon).", "Together these used 26 vCPU-minutes."]}}